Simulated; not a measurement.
{"formula": "YZrP2", "space_group": "R-3m", "property": "orbital make-up of the electronic states", "method": {"name": "r²SCAN, with Löwdin's projections of the states", "program": "our DFT code", "known_error": "In our tests on 61 crystals, our DFT code and VASP agreed within 0.05 eV on a centre and 1 point on a share nine times in ten, but another choice of orbitals often changes a share by 10 to 60% of itself, and typically moves a centre by 0.1 eV, or by 0.3 for an early metal's d and 0.7 for a metal's p."}, "notes": ["Our DFT code projects the states on free atoms' orbitals, made orthogonal by Löwdin's method, and our own script averages over energy, so counts and shares are approximate.", "A shell's centre is the mean energy of the middle 80% of its filled states, over all its element's atoms, and its marks are the means around their 10% and 90% points. Its count includes its share of the bonds, so a formally empty shell has one too.", "Energies are from the Fermi level, and states are counted down to −17 eV. A shell may have gaps between its marks, so its centre is a mean and needn't be a level. Weight in a distant band can pull a mark far out, and the centre too.", "Densities of states are of both spins, and are converged to about 5%, except beside narrow peaks and in dips. Those at the Fermi level are averaged over about 0.1 eV, so beside a steep edge they take in its tail.", "The rest of the states lies in shells that aren't named, such as most elements' outer s, or in no orbital, as between the atoms. Most metals' empty p shells aren't projected on, so their neighbours' counts and shares take in part of that weight.", "The d shell of Y is wide enough to take in part of the neighbours' states, so its weight in the filled states and at the Fermi level can be too high."], "values": {"filled_shells": {"Y 4d": {"electrons_per_atom": 2.1, "centre_eV": null, "lower_mark_eV": null, "upper_mark_eV": -1.1}, "Zr 4d": {"electrons_per_atom": 2.9, "centre_eV": null, "lower_mark_eV": null, "upper_mark_eV": -0.7}, "P 3p": {"electrons_per_atom": 3.9, "centre_eV": -3.53, "lower_mark_eV": -5.0, "upper_mark_eV": -2.1}}, "states_at_the_fermi_level_per_eV_per_atom": 0.39, "mean_states_per_eV_per_atom_in_ranges_from_the_fermi_level": {"−1.5 to 0 eV": 0.18, "−0.3 to 0 eV": 0.32, "0 to 0.3 eV": 0.4, "0 to 1.5 eV": 0.46}, "shares_at_the_fermi_level_percent": {"Zr 4d": 56, "Y 4d": 22, "P 3p": 16, "the rest": 7}, "states_at_the_fermi_level_per_eV_per_atom_of_its_element": {"Y 4d": 0.34, "Zr 4d": 0.88, "P 3p": 0.12}}, "structure": {"cell": {"a": 3.851, "c": 19.088}, "sites": [["Y", "3a", 0, 0, 0], ["Zr", "3b", 0, 0, 0.5], ["P", "6c", 0, 0, 0.2449]], "relaxed_in": "r²SCAN", "starting_structure": "a calculated one from the Alexandria database"}, "ground_state": {"method": "r²SCAN", "program": "our DFT code", "energy_above_hull_meV_per_atom": 17, "magnetic_order": "none"}, "notes_on_the_results": {"notes": ["Part of Y 4d lies far down, among the s bands, which pull its lower mark down to −9.8 eV, and can pull its centre too, which comes out at −3.76 eV, so neither is given as a value.", "Part of Zr 4d lies far down, among the s bands, which pull its lower mark down to −8.2 eV, and can pull its centre too, which comes out at −3.44 eV, so neither is given as a value.", "Within 1.5 eV of the Fermi level the density of states, per eV and atom and averaged over about 0.1 eV, is highest (0.74) at the upper end of that range. Within 1.5 eV of the Fermi level it is lowest (0.11) at −1.35 eV."]}, "run_times": {"this_property": ["Our DFT code, r²SCAN single point with density of states (4 atoms, 11×11×11 k-mesh, 20×20×20 k-mesh for the density of states): 11 s on 16 vCPUs (AMD EPYC)."]}}